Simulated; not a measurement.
{"formula": "BiMgO3", "space_group": "P2_1/c", "property": "large polarons", "method": {"name": "r²SCAN, by Fröhlich's model and Feynman's solution of it, from the band masses, the Born charges and the vibrations at Γ", "program": "dft", "known_error": "In our tests on six simple semiconductors and halides, the electrons' coupling lay within 20% of the value that follows from measurements in five (listed by Devreese, arXiv:cond-mat/0004497) and was half of it in CuCl (whose measured phonon we took from memory), and holes, edges of d or f bands and compounds of Pb, Bi or Po weren't tested."}, "notes": ["The values leave out spin–orbit coupling.", "The remaining notes are on the crystal's structure and ground state.", "The gap in r²SCAN is typically 20 to 30% too narrow, by our tests.", "With spin–orbit coupling a gap in r²SCAN is usually too narrow, so it needn't be nearer the real one than the gap without."], "caution": "Some of these results are doubtful; see the notes after them.", "values": {"electron_frohlich_coupling": null, "electron_polaron_binding_meV": null, "electron_polaron_mass_m_e": null, "hole_frohlich_coupling": null, "hole_polaron_binding_meV": null, "hole_polaron_mass_m_e": null, "mean_longitudinal_polar_phonon_meV": null}, "structure": {"cell": {"a": 5.603, "b": 5.657, "c": 9.811, "beta": 124.61}, "sites": [["Bi", "2a", 0, 0, 0], ["Bi", "2d", 0.5, 0, 0.5], ["Mg", "4e", 0.242, 0.0213, 0.7196], ["O", "4e", 0.1278, 0.1422, 0.4613], ["O", "4e", 0.2436, 0.6895, 0.3902], ["O", "4e", 0.4135, 0.1346, 0.2716]], "relaxed_in": "r²SCAN", "starting_structure": "a guess, made by putting other elements into another crystal's structure, and relaxing or resizing it with learned potentials"}, "ground_state": {"method": "r²SCAN", "program": "dft", "energy_above_hull_meV_per_atom": 117, "magnetic_order": "none"}, "notes_on_the_results": {"notes": ["A vibration at Γ is imaginary, at 73i cm⁻¹, so the crystal would distort. That vibration's kinetic energy is 60% O and 36% Bi. The model can't be solved with that vibration. ε∞, which doesn't depend on the vibrations, is 5.65.", "The remaining notes are on the crystal's structure and ground state.", "Another structure of this formula, one built by analogy with a form of BaBiO₃, in space group R-3, lies 18 meV per atom below the crystal."]}, "run_times": {"this_property": ["r²SCAN DFPT Γ-point phonons, permittivity and Born charges with their ground state (20 atoms, 75 k-points, further k-points of its own for the field's response): 86 s on 16 vCPUs (AMD EPYC).", "r²SCAN single point with band energies, 2 runs (20 atoms, 36 k-points, bands at 105 k-points): 11 to 12 s each on 16 vCPUs (AMD EPYC).", "r²SCAN single point with band energies, 6 runs (20 atoms, 36 k-points): from 10 s (bands at 9 k-points) to 17 s (bands at 25 k-points) on 4 vCPUs (AMD EPYC), summing to 81 s.", "Together these used 34 vCPU-minutes."]}}